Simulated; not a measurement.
{"formula": "Mn2Al3Si3O11(OH)3", "space_group": "P2_1/m", "property": "the elastic constants, and the bulk, shear and Young's moduli", "method": {"name": "small strains, starting from the crystal as relaxed in r²SCAN+U (U = 1.7 eV on Mn)", "program": "our DFT code", "run_in": "r²SCAN+U", "as_run": ["Our DFT code strained the relaxed crystal, in r²SCAN+U."], "in_general": "The cell is strained slightly along each independent direction, its atoms are relaxed, and the elastic constants are read from the stresses, in the ground state's own method and magnetic order. The moduli are Hill's means for a dense polycrystal at 0 K. They say how a perfect crystal gives at first, and nothing of when it yields or breaks. Our DFT code, VASP or ABINIT gives the forces and stresses, and our own scripts fit the constants to them. Outside our DFT code they also relax the atoms, and they correct VASP's stress for its cutoff.", "caveats": ["This is ideal sursassite. The mineral also holds some Ca, Mg and Fe."]}, "notes": ["Our DFT code strained the relaxed crystal, in r²SCAN+U."], "structure": {"cell": {"a": 8.65, "b": 5.753, "c": 9.694, "beta": 109.17}, "sites": [["Mn", "2e", 0.2462, 0.25, 0.327], ["Mn", "2e", 0.3352, 0.25, 0.6882], ["Al", "2a", 0, 0, 0], ["Al", "2b", 0.5, 0, 0], ["Al", "2c", 0, 0, 0.5], ["H", "2e", 0.0543, 0.25, 0.7317], ["H", "2e", 0.2076, 0.25, 0.9682], ["H", "2e", 0.4479, 0.25, 0.1761], ["Si", "2e", 0.6568, 0.25, 0.4886], ["Si", "2e", 0.7067, 0.25, 0.806], ["Si", "2e", 0.8073, 0.25, 0.1941], ["O", "2e", 0.0597, 0.25, 0.6308], ["O", "2e", 0.088, 0.25, 0.924], ["O", "2e", 0.4127, 0.25, 0.0673], ["O", "2e", 0.4943, 0.25, 0.3511], ["O", "2e", 0.5714, 0.25, 0.8928], ["O", "2e", 0.5911, 0.25, 0.6323], ["O", "2e", 0.9132, 0.25, 0.0827], ["O", "2e", 0.9496, 0.25, 0.3602], ["O", "4f", 0.1852, 0.5165, 0.1677], ["O", "4f", 0.2279, 0.5137, 0.4997], ["O", "4f", 0.3085, 0.5222, 0.8328]], "relaxed_in": "r²SCAN+U (U = 1.7 eV on Mn)", "starting_structure": "a measured one from the Crystallography Open Database"}, "values": {"bulk_modulus_in_GPa": 143, "shear_modulus_in_GPa": 84, "Young's_modulus_in_GPa": 211}, "notes_on_the_results": {"notes": ["Elastic constants in GPa (atoms relaxed under strains of about 1%, x along a and y in the plane of a and b): C₁₁ = 230, C₁₂ = 93.4, C₁₃ = 85.3, C₂₂ = 298, C₂₃ = 68.1, C₃₃ = 282, C₄₄ = 68.0, C₅₅ = 84.1, C₆₆ = 93.0, C₁₅ = 22.9, C₂₅ = 16.6, C₃₅ = −2.8, C₄₆ = 16.1.", "A polycrystal, by Hill's mean: bulk modulus 143 GPa, shear modulus 84.0 GPa, Young's modulus 211 GPa, Poisson's ratio 0.25."]}, "run_times": {"this_calculation": ["Our DFT code, r²SCAN+U relaxation in a fixed cell for the elastic constants, 9 runs (50 atoms, 50 k-points, spin-polarised): from 2.2 min to 5.8 min (both of those: 5 steps) on 16 vCPUs (Intel Xeon), summing to 33 min."]}}